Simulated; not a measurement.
{"formula": "BaMg6Sn4", "space_group": "P-6m2", "property": "plasma frequency and Fermi velocity", "method": {"name": "r²SCAN", "program": "The DFT code and BoltzTraP2 26.3.1", "known_error": "In our tests on 28 metals, its plasma frequencies missed the measured ones by 13% in the median and were mostly too high, most of all in the magnets Fe and FeSn, at 1.7 and 2.6 times the measured."}, "notes": ["BoltzTraP2 interpolated the bands from 80 irreducible k-points. The sums over the Fermi surface are at 300 K, without spin–orbit coupling. The plasma frequency is Drude's, unscreened. All electrons are taken to have one mean free path λ, which isn't calculated. Correlations that make electrons heavier are left out."], "structure": {"cell": {"a": 8.48, "c": 4.64}, "sites": [["Ba", "1a", 0, 0, 0], ["Mg", "3j", 0.5384, 0.4616, 0], ["Mg", "3k", 0.2037, 0.7963, 0.5], ["Sn", "1c", "1/3", "2/3", 0], ["Sn", "3k", 0.8078, 0.1922, 0.5]], "relaxed_in": "r²SCAN", "starting_structure": "a calculated one from the Alexandria database"}, "values": {"plasma_frequency_eV": 3.06, "rms_fermi_velocity_1e5_m_per_s": 6.64, "resistivity_times_mean_free_path_1e-16_ohm_m2": 36.1, "lowest_plasma_frequency_eV": 1.61, "highest_plasma_frequency_eV": 3.57, "resistivity_times_mean_free_path_along_best_axis_1e-16_ohm_m2": 26.8, "resistivity_times_mean_free_path_along_worst_axis_1e-16_ohm_m2": 118}, "ground_state": {"method": "r²SCAN", "program": "dft", "energy_above_hull_meV_per_atom": 103, "magnetic_order": "none"}, "notes_on_the_results": {"notes": ["The plasma frequency is 3.57 eV in the ab plane and 1.61 along c, with a root mean square of 3.06. On their own k-mesh, these sums have 0.21 states per eV and atom at the Fermi level.", "The resistivity times λ is 26.8 × 10⁻¹⁶ Ω m² in the ab plane and 118 along c, with a harmonic mean of 36.1."]}, "run_times": {"this_property": ["r²SCAN single point with band energies (11 atoms, 225 k-points, bands at 42 k-points): 35 s on 4 vCPUs (Intel Xeon).", "r²SCAN single point with band energies, 2 runs (11 atoms, 225 k-points): 15 s (bands at 80 k-points) and 25 s (bands at 320 k-points) on 16 vCPUs (Intel Xeon).", "BoltzTraP2, band interpolation and Boltzmann transport, 2 runs (11 atoms): 5 s (6 bands, 80 irreducible k-points) and 6 s (7 bands, 42 irreducible k-points) on 4 vCPUs (Intel Xeon).", "Together these used 14 vCPU-minutes."]}}